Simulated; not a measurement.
{"formula": "Y2Sc2O", "space_group": "P4/mmm", "property": "electron–phonon coupling and superconductivity", "method": {"name": "Harmonic phonons and their coupling to the electrons by linear response in r²SCAN, without spin–orbit coupling, and then the isotropic Eliashberg equations, with an assumed μ* of 0.13, the conventional value (arXiv:cond-mat/9604124), which we take at the phonons' root mean square energy", "program": "dft", "known_error": "In our tests on 39 superconductors it gave 0.3 to 5.5 times the measured transition temperature, and typically 1.3 times, on 20 its λ was typically 1.5 times the value inferred from experiment, and a few metals that hardly superconduct, or don't, got transitions of up to 12 K."}, "notes": ["The mesh of phonons stands for a supercell 13 Å wide. The electrons' smearing of 0.4 eV, with which the phonons were calculated, can hide a weak charge-density wave. For the sums over the Fermi surface, the phonons and their coupling were interpolated onto a much denser mesh.", "Spin fluctuations are left out, and if they are strong here they would lower the transition, or remove it.", "Our own script gets the gap at 0 K, which is Δ and not 2Δ, from the isotropic transition by Mitrović's fit, the coherence length from that gap, and the penetration depth from λ and the plasma energy, as means over directions for a crystal without defects."], "values": {"electron_phonon_coupling_lambda": 0.55, "lambda_by_the_element_that_moves": {"Y": 0.37, "Sc": 0.15, "O": 0.03}, "three_lowest_branches_share_of_lambda_percent": 39, "most_strongly_coupled_share_of_the_zone_that_gives_half_of_lambda_percent": 39, "superconducting_temperature_K": 1.6, "superconducting_temperature_at_other_mu_star_K": {"0.10": 2.5, "0.16": 0.93}, "superconducting_temperature_anisotropic_K": 2.0, "superconducting_temperature_by_mcmillans_formula_K": 1.8, "superconducting_temperature_by_allen_and_dynes_formula_K": 1.8, "superconducting_gap_meV": 0.24, "gap_spread_percent": 73, "london_penetration_depth_nm": 73, "coherence_length_nm": 170, "sommerfeld_coefficient_with_phonon_enhancement_mJ_per_K2_per_mol_of_formula_units": 19, "states_of_both_spins_at_fermi_level_per_eV_per_atom": 1.03, "plasma_energy_eV": 3.4, "root_mean_square_fermi_speed_1e6_m_per_s": 0.3, "coupling_weighted_logarithmic_mean_phonon_energy_meV": 14, "coupling_weighted_root_mean_square_phonon_energy_meV": 17, "lambda_times_mean_square_phonon_energy_meV2": 170, "phonon_energy_below_which_half_of_lambda_lies_meV": 14, "highest_phonon_energy_meV": 61}, "structure": {"cell": {"a": 5.084, "c": 4.229}, "sites": [["Y", "2e", 0, 0.5, 0.5], ["Sc", "1a", 0, 0, 0], ["Sc", "1c", 0.5, 0.5, 0], ["O", "1b", 0, 0, 0.5]], "relaxed_in": "r²SCAN", "starting_structure": "a calculated one from the Alexandria database"}, "ground_state": {"method": "r²SCAN", "program": "dft", "energy_above_hull_meV_per_atom": 82, "magnetic_order": "none"}, "notes_on_the_results": {"notes": ["The anisotropic transition temperature is from equations that let the gap vary over the Fermi surface, and follow the density of states away from the Fermi level. At a quarter of that temperature, the middle 90% of the states at the Fermi level have gaps of 0.15 to 0.36 meV, a spread of 73% of their mean.", "With an eighth of the points on the mesh for the Fermi surface, λ comes out within 1%, and the transition within 0.1 K. The full mesh's density of states is within 3% of the converged one. The phonons' own mesh wasn't refined. The phonons were calculated directly at none of the wavevectors that would double the primitive cell, so an instability there could be missed."]}, "run_times": {"this_property": ["r²SCAN single point, 2 runs (5 atoms): 6 s (96 k-points) and 10 s (784 k-points) on 4 vCPUs (Intel Xeon).", "r²SCAN relaxation (5 atoms, 360 k-points, 2 steps): 6 s on 4 vCPUs (AMD EPYC 9R45).", "r²SCAN DFPT electron–phonon coupling with its ground state, Boltzmann resistivity and Eliashberg equations (5 atoms, 9×9×9 k-mesh, 3×3×3 q-mesh, 20×20×20 fine k- and q-mesh): 6.2 min on 60 vCPUs (Intel Xeon).", "Together these used 6.2 vCPU-hours."]}}